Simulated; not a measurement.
{"material": "Au2ScAl", "structure_type": "Heusler", "space_group": "Fm-3m (225)", "method": "Plane-wave PAW DFT, on a perfect, fully ordered crystal. r²SCAN, PBEsol and RPBE each relaxed it at 0 K within its space group, and searched its primitive cell for a lower electronic or magnetic state. Each keeps its own lattice. The main method is r²SCAN, whose lattice and moments any further method takes, with no such search. Spin–orbit coupling is left out unless it's named. Each film or square line is a flawless single crystal at 295 K, with the bulk's bands, and with walls that are assumed to scatter every electron diffusely. Grain boundaries, liners, surface states and confinement are left out, so the narrowest widths only show that model's limit. It's solved in the relaxation-time approximation, in which each state takes the transport time of the nearest patch of the Fermi surface in the bulk's full Boltzmann solution for scattering by phonons. A mean is over 192 evenly spread orientations, as for long grains in series.", "lab_check": "This model passed its lab check on elemental metals' films. With diffuse faces the main method differed from 16 measured rises in resistivity of thin single-crystal films, of 6 elemental metals and nearly all from one laboratory, by 39% on average (12 too low), where our limit for passing is 50%, and gave about half of the one magnet's. It differed from 12 less certain values by a factor of 1.5 on average. An earlier study of this model missed a stricter limit on more films. Lines are unchecked. No compound has a firm check.", "conventional_cell_by_method": {"r²SCAN": {"a_A": 6.5493}, "PBEsol": {"a_A": 6.5089}, "RPBE": {"a_A": 6.6541}}, "primitive_cell_in_r²SCAN": {"vectors_A": [[0.0, 3.2747, 3.2747], [3.2747, 0.0, 3.2747], [3.2747, 3.2747, 0.0]], "fractional_sites": [["Sc", 0.5, 0.5, 0.5], ["Al", 0.0, 0.0, 0.0], ["Au", 0.75, 0.75, 0.75], ["Au", 0.25, 0.25, 0.25]]}, "doubts": ["Some of these results are doubtful; see the notes after them."], "largest_difference_from_a_fuller_solution_on_the_Cartesian_axes_at_5_to_20_nm_percent": {"r²SCAN": 0.4, "PBEsol": 0.6, "RPBE": 0.3}, "widths_nm": [2, 3, 4, 5, 7, 10, 15, 20, 30, 50], "mean_resistivity_uohm_cm": {"r²SCAN": {"bulk": 42.4, "film": [70.3, 61.0, 56.2, 53.3, 49.9, 47.5, 45.7, 44.8, 44.0, 43.4], "line": [97.3, 78.7, 69.3, 63.6, 57.2, 52.5, 49.0, 47.2, 45.6, 44.3]}, "PBEsol": {"bulk": 39.1, "film": [66.5, 57.4, 52.7, 49.8, 46.6, 44.2, 42.4, 41.5, 40.7, 40.1], "line": [93.0, 74.8, 65.6, 60.0, 53.7, 49.1, 45.6, 43.9, 42.2, 41.0]}, "RPBE": {"bulk": 33.4, "film": [61.0, 51.9, 47.2, 44.3, 41.0, 38.5, 36.7, 35.8, 35.0, 34.3], "line": [88.5, 69.9, 60.5, 54.8, 48.3, 43.6, 40.0, 38.2, 36.5, 35.3]}}, "least_and_most_of_the_orientations_tried_in_r²SCAN_uohm_cm": {"film": {"5 nm": [49.2, 56.4], "10 nm": [45.7, 49.0], "20 nm": [44.0, 45.5]}, "line": {"5 nm": [56.2, 66.1], "10 nm": [49.1, 53.6], "20 nm": [45.6, 47.8]}}, "by_top_face_in_r²SCAN_uohm_cm": {"(001), with the current along [110]": {"film": {"5 nm": 50.0, "10 nm": 46.0, "20 nm": 44.2}, "line": {"5 nm": 65.1, "10 nm": 52.9, "20 nm": 47.3}}, "(001), with the current at right angles to [110]": {"film": {"5 nm": 50.0, "10 nm": 46.0, "20 nm": 44.2}, "line": {"5 nm": 65.1, "10 nm": 52.9, "20 nm": 47.3}}, "(110), with the current along [1-10]": {"film": {"5 nm": 56.4, "10 nm": 49.0, "20 nm": 45.5}, "line": {"5 nm": 65.1, "10 nm": 52.9, "20 nm": 47.3}}, "(110), with the current at right angles to [1-10]": {"film": {"5 nm": 49.2, "10 nm": 45.7, "20 nm": 44.0}, "line": {"5 nm": 56.2, "10 nm": 49.1, "20 nm": 45.6}}, "(111), with the current along [10-1]": {"film": {"5 nm": 55.8, "10 nm": 48.6, "20 nm": 45.3}, "line": {"5 nm": 66.1, "10 nm": 53.6, "20 nm": 47.7}}, "(111), with the current at right angles to [10-1]": {"film": {"5 nm": 55.8, "10 nm": 48.6, "20 nm": 45.3}, "line": {"5 nm": 64.1, "10 nm": 52.8, "20 nm": 47.4}}}, "no_result": {"r²SCAN with spin–orbit coupling": "Its harmonic phonons have imaginary modes, of up to 1.2i meV, beside which the resistivity has no converged value. With any such modes left out, the bulk's mean came to 77.1 µΩ cm at 295 K, which may be far off."}, "mean_resistivity_of_a_10_nm_line": {"range_across_methods_as_percent_of_their_mean": 18.0, "over_copper's_in_the_same_functional": {"r²SCAN": 6.46, "PBEsol": 6.11, "RPBE": 5.02}}, "mean_resistivity_of_a_5_nm_line": {"range_across_methods_as_percent_of_their_mean": 15.0, "over_copper's_in_the_same_functional": {"r²SCAN": 4.39, "PBEsol": 4.18, "RPBE": 3.55}}, "notes_on_the_results": {"doubts": ["In r²SCAN, PBEsol, RPBE and r²SCAN with spin–orbit coupling the program warned that its phonons hadn't converged with their meshes.", "Its lattice has imaginary harmonic phonons at 295 K in r²SCAN with spin–orbit coupling, of up to 1.2i meV. Whether the real crystal keeps this structure wasn't calculated."]}, "run_times": ["r²SCAN relaxation of the crystal, with a search for lower electronic states, in the DFT code (4 atoms): 38 s on 32 vCPUs (AMD EPYC).", "PBEsol relaxation of the crystal, with a search for lower electronic states, in the DFT code (4 atoms): 39 s on 32 vCPUs (AMD EPYC).", "RPBE relaxation of the crystal, with a search for lower electronic states, in the DFT code (4 atoms): 29 s on 32 vCPUs (AMD EPYC).", "r²SCAN phonons and phonon-limited resistivity, in the DFT code (4 atoms): 521 s on 32 vCPUs (Intel Xeon).", "PBEsol phonons and phonon-limited resistivity, in the DFT code (4 atoms): 759 s on 32 vCPUs (Intel Xeon).", "RPBE phonons and phonon-limited resistivity, in the DFT code (4 atoms): 231 s on 32 vCPUs (AMD EPYC).", "r²SCAN with spin–orbit coupling phonons and phonon-limited resistivity, in the DFT code (4 atoms): 1,536 s on 32 vCPUs (AMD EPYC)."]}